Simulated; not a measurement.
{"formula": "Fe(CO3)(SO4)", "space_group": "P-1", "property": "relaxed structure and formation energy", "method": {"name": "r²SCAN+U+rVV10 (U = 2.5 eV on Fe)", "program": "dft", "known_error": "On layered crystals in our tests, it missed measured formation enthalpies by 0.08 eV per atom and volumes by 1.9% on average. Its competing phases and elements may have used any of our builds. Put on one zero, their energies agreed within 0.13 meV per atom in nine of ten, but about one magnetic run in fifty ended in another state."}, "notes": ["The hull is built from a list of measured and predicted phases of these elements, in the same method. Most of those were relaxed by a learned potential and then loosely by DFT, which in a few left the potential's cell as it was.", "The energies of the metals with a U, and of O₂, F₂ and Cl₂, each have a shift that is fitted to measured formation enthalpies.", "A label such as O1 counts that element's sites, in the structure's order.", "Its gap is called direct or indirect in the zone of the magnetic cell, which is twice as large as the crystal's primitive cell and folds its bands.", "In our tests on oxides, the gap in r²SCAN with a U missed measured ones by 0.5 eV on average, and was about as often too wide as too narrow.", "r²SCAN+U+rVV10 can choose the wrong magnetic order, or give one to a crystal that really has none."], "values": {"formation_energy_eV_per_atom": -1.337, "energy_above_hull_meV_per_atom": 127, "band_gap_eV": 1.36, "gap_is_direct": true, "least_direct_gap_eV": 1.36, "density_g_per_cm3": 2.85, "volume_Å3_per_atom": 12.35, "magnetic_order": "antiferromagnetic", "kind_of_order_is_decided_in_this_method": true, "net_moment_μB_per_formula_unit": 0.0, "dimensions_of_bonding": 2, "is_polar": false, "nearest_neighbours_Å": {"C–O": 1.24, "S–O": 1.47, "Fe–O": 1.96}, "neighbours": {"Fe": "6 O at 1.96 to 2.02 Å [FeO₆ octahedron, angles 66 to 100°]", "C": "3 O (1 at 1.24, 1 at 1.28 and 1 at 1.29 Å)", "S": "4 O (2 at 1.47 and 2 at 1.48 Å)", "O1 and O7": "1 C at 1.28 to 1.29 Å and 1 Fe at 2.00 to 2.01 Å (C–O–Fe 89 to 90°)", "O2, O3, O4 and O6": "1 S at 1.47 to 1.48 Å and 1 Fe at 1.96 to 2.02 Å (S–O–Fe 134 to 140°)", "O5": "1 C at 1.24 Å"}, "lowest_mixture_of_other_formulas": [{"formula": "Fe2(SO4)3", "space_group": "R-3", "share_of_atoms": 0.567, "formation_energy_eV_per_atom": -1.581, "structure_is_from": "the Materials Project"}, {"formula": "CO2", "space_group": "Pa-3", "share_of_atoms": 0.3, "formation_energy_eV_per_atom": -1.419, "structure_is_from": "the Materials Project"}, {"formula": "Fe2O3", "space_group": "R-3c", "share_of_atoms": 0.083, "formation_energy_eV_per_atom": -1.715, "structure_is_from": "the Materials Project"}, {"formula": "O2", "share_of_atoms": 0.05}], "energy_above_that_mixture_meV_per_atom": 127}, "structure": {"cell": {"a": 5.021, "b": 6.259, "c": 7.939, "alpha": 93, "beta": 96.78, "gamma": 93.16}, "sites": [["Fe", "2i", 0.1883, 0.2415, 0.3185], ["C", "2i", 0.2627, 0.2536, 0.0297], ["S", "2i", 0.2625, 0.7559, 0.4241], ["O", "2i", 0.0266, 0.2281, 0.0753], ["O", "2i", 0.1283, 0.5561, 0.3429], ["O", "2i", 0.1392, 0.8225, 0.5776], ["O", "2i", 0.2391, 0.9232, 0.3014], ["O", "2i", 0.306, 0.2492, 0.8784], ["O", "2i", 0.4494, 0.275, 0.5239], ["O", "2i", 0.4555, 0.2826, 0.1519]], "relaxed_in": "r²SCAN+U+rVV10 (U = 2.5 eV on Fe)", "before_relaxation": {"source": "a calculated one from the Materials Project", "space_group": "P2_1/m", "cell": {"a": 5.159, "b": 6.479, "c": 8.725, "beta": 92.28}, "sites": [["Fe", "2e", 0.2065, 0.25, 0.3371], ["C", "2e", 0.2653, 0.25, 0.0623], ["S", "2e", 0.7157, 0.25, 0.5744], ["O", "2e", 0.0387, 0.25, 0.1224], ["O", "2e", 0.2958, 0.25, 0.9208], ["O", "2e", 0.4337, 0.25, 0.5269], ["O", "2e", 0.4586, 0.25, 0.1631], ["O", "2e", 0.8651, 0.25, 0.4319], ["O", "4f", 0.2234, 0.5663, 0.3318]]}}, "notes_on_the_results": {"notes": ["DFT reaches this structure both by itself and after a learned potential has taken the relaxation's first steps. No distortion of lower symmetry was looked for, except any that an order of spins or orbitals brings, so the crystal may be unstable against one.", "The crystal's relaxation began in space group P2_1/m with 20 atoms in the primitive cell, and didn't keep that symmetry.", "Through its 6 O, Fe shares an edge with 1 C, and corners with 4 S. Through its 3 O, C shares an edge with 1 Fe. Through its 4 O, S shares corners with 4 Fe.", "The strongest bonds, judged by their lengths, form layers, and the shortest contact between those is O–O at 2.99 Å.", "The formation energy is relative to Fe's fitted energy, graphite, orthorhombic S₈ and O₂'s fitted energy.", "Another structure of this formula, one from the Materials Project in space group P2_1/m, lies 7 meV per atom above the crystal.", "Occupations of the d shells' natural orbitals, out of 1 for each spin, with U = 2.5 eV on Fe: Fe, majority 1.00 × 2, 0.99 × 2, 0.95 and minority 0.28, 0.21, 0.10 × 2, 0.08."]}, "run_times": {"relaxation_and_ground_state": ["The learned potential PET-OMat, first guess at the structure, which DFT may not use (20 atoms): 13 s on 4 vCPUs (AMD EPYC).", "r²SCAN+U+rVV10 single point, 26 runs (spin-polarised): from 7 s (20 atoms, 36 k-points) to 19 s (40 atoms, 48 k-points, light settings) on 16 vCPUs (AMD EPYC), summing to 5.1 min.", "r²SCAN+U+rVV10 single point (20 atoms, 36 k-points, light settings): 8 s on 4 vCPUs (AMD EPYC).", "r²SCAN+U+rVV10 relaxation, 11 runs (spin-polarised): from 7 s (20 atoms, 36 k-points, 2 steps) to 3.3 min (40 atoms, 84 k-points, 11 steps) on 16 vCPUs (AMD EPYC), summing to 7.8 min.", "r²SCAN+U+rVV10 single point with band energies, 2 runs (40 atoms, 84 k-points, spin-polarised): 50 s (bands at 45 k-points) and 74 s (bands at 108 k-points) on 16 vCPUs (AMD EPYC).", "Together these used 4.0 vCPU-hours."]}}